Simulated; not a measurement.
{"formula": "MgPdPt2O6", "space_group": "Cmmm", "property": "spin–orbit splittings at the band edges", "method": {"name": "r²SCAN with spin–orbit coupling", "program": "dft", "known_error": "In our tests on 11 semiconductors with no atom heavier than tellurium, r²SCAN's split-off energies were typically 5% under the measured ones (in Carrier and Wei, arXiv:cond-mat/0403409), while its gaps are usually too narrow, and its spin splittings have had only one test against measurement (Sakano et al., arXiv:1205.3005)."}, "notes": ["The bands, and so the gap, were made self-consistent with spin–orbit coupling, with no atom moved.", "The crystal has an inversion, which with time reversal keeps every level twofold, so no band's spins are split.", "Coordinates of k are in the reciprocal axes of the conventional cell."], "caution": "The crystal's structure or ground state is in some doubt; see the notes after the results.", "structure": {"cell": {"a": 7.079, "b": 9.92, "c": 3.17}, "sites": [["Mg", "2a", 0, 0, 0], ["Pd", "2b", 0.5, 0, 0], ["Pt", "4f", 0.25, 0.25, 0.5], ["O", "4j", 0, 0.1482, 0.5], ["O", "8p", 0.2125, 0.3723, 0]], "relaxed_in": "r²SCAN", "starting_structure": "a calculated one from the Open Quantum Materials Database"}, "values": {"r²SCAN_gap_without_the_coupling_eV": 0.98, "r²SCAN_gap_with_the_coupling_eV": 0.99, "valence_top_at": "zone-boundary point k = (0, 1, 0.5)", "conduction_bottom_at": "near k = (0, 0.67, 0.5)", "valence_spin_splitting_meV": 0, "valence_spin_splitting_coefficient_α_eV_Å": 0, "conduction_spin_splitting_meV": 0, "conduction_spin_splitting_coefficient_α_eV_Å": 0}, "ground_state": {"method": "r²SCAN", "program": "dft", "energy_above_hull_meV_per_atom": 0, "magnetic_order": "none"}, "notes_on_the_results": {"notes": ["Without the coupling, neither edge is a threefold level that lies clear of the other bands, so no split-off energy is given.", "The remaining notes are on the crystal's structure and ground state.", "In our tests on compounds of Rh, Ir, Pd, Pt or Au with oxygen or a halogen, so narrow a gap in r²SCAN was typically 45 to 65% narrower than HSE06's, which may itself be too wide."]}, "run_times": {"this_property": ["r²SCAN+SOC single point with band energies (10 atoms, 144 k-points, with a search for the band edges over many further k-points): 11 s on 16 vCPUs (AMD EPYC)."]}}